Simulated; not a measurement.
{"reaction": "[ReO₃(OH)(H₂O)] + C₆H₆O₂ ⇌ [ReO₃(C₆H₅O₂)(H₂O)] + H₂O", "what": "Exchange of hydroxide, oxide or water for C₆H₆O₂, to give Re(VII) with 1 × catecholate, at a net charge of 0", "ligand": {"name": "catecholate", "as_a_neutral_molecule": "C₆H₆O₂", "SMILES_without_its_movable_protons,_and_with_its_donors_numbered": "[O-:1]c1ccccc1[O-:2]"}, "about": "An equilibrium in water at 25 °C and infinite dilution, of the sort that decides what wet etches, cleans and polishes dissolve and keep in solution. A complex here has one central atom, and is given in its lowest form found, with whatever number of bound waters that has. Ions and ligands are crossed to fill series, so many of these species would really precipitate, polymerise or react further, or form too slowly to be seen, and none of that is considered.", "series": ["Exchange of hydroxide, oxide or water for C₆H₆O₂, to give M(VII) with 1 × catecholate, at a net charge of 0", "Exchange of hydroxide, oxide or water for L, with a charge of 0, to give Re(VII) with 1 × L, at a net charge of 0", "Exchange of hydroxide, oxide or water for C₆H₆O₂, to give Re(VII) with n × catecholate, at a net charge of 0", "Exchange of hydroxide, oxide or water for C₆H₆O₂, to give Re(VII) with 1 × catecholate, at a net charge of q"], "method": {"solvent": "There are two models of the water, both inside a continuum. The fuller one gives each solute 12 explicit outer waters, beyond any that are bound to its centre. The other has no outer waters. The continuum has no hydrogen bonds, and hydrates small or highly charged ions too weakly, so without outer waters a reaction that neutralises charge is often too favourable by many powers of ten.", "structures": "The learned potential OrbMol-v2, with a cheap continuum and corrections from DFT, searched the number of bound waters, the donors, the protons' places, the shape and the conformation. The lowest forms were then relaxed in B3LYP-D4 by PySCF, in C-PCM water with SMD's radii, with def2-SVP on H to F, def2-TZVP on heavier atoms (less the main groups' f functions), and diffuse functions on N, chalcogens and halogens. They were ranked by their free energy in ωB97M-V, the main method, less 8 kJ/mol for each bound water, which is our estimate of its gain from outer waters. The lowest was given outer waters, as were any close second and any likely form with one or two more bound waters, which may last only among outer ones. The lowest of those was then taken, by that method and the potential's vibrations, or by DFT's own where those were in doubt. It's used in every method. The model with no outer waters uses the form from which that cluster was begun, which needn't be its own lowest. Except under its clusters, a species is described below as it is with no outer waters.", "outer_waters": "The learned potential searched about 250 arrangements of the outer waters on that form, and B3LYP-D4 relaxed the whole of the likeliest cluster in which the solute keeps its protons and ligands. Its vibrations are from one-sided differences of DFT's forces, less the potential's estimate of their anharmonic error. A solute X has the chemical potential of X(H₂O)₁₂, less that of (H₂O)₁₂ at a twelfth of the liquid's concentration. One minimum so stands for the liquid's many arrangements. Bound waters may come off as it relaxes, which leaves more than 12 outer ones, and those further ones are subtracted at water's own chemical potential. The solute's conformation isn't searched again among the waters, so it may keep an inner hydrogen bond that they would really open. A free ligand, or an ion with only water's ligands, usually has the mean of two or three independent searches. Any CCSD(T) value with outer waters is ωB97M-V's, plus what CCSD(T) changes in the reaction without them, in which each proton is for this counted as H₃O⁺ less H₂O. There is none if a species has another form among the waters.", "free_energies": "All methods share the terms for nuclear motion: a rigid rotor with B3LYP-D4's unscaled harmonic vibrations, from differences of its forces, with Grimme's free-rotor entropy for modes under about 100 cm⁻¹. Small imaginary wavenumbers, which waters' nearly free turns often give, count as real. The terms include the spin's multiplicity and the symmetry number, which for a complex and its clusters is that of its donors on the nearest ideal polyhedron, halved if it's chiral and its ligand isn't. A linear complex has the whole molecule's, if that is larger. Other forms, conformers and orbital degeneracy aren't counted. Solutes are at 1 mol/L, and water is the pure liquid.", "stand_ins": "So it searched again, with a closed-shell element standing in for the centre, for the outer waters of [ReO₃(OH)(H₂O)], and for the outer waters of [ReO₃(C₆H₅O₂)(H₂O)]. DFT relaxed both results with the real element, and the second was taken if it was clearly lower or a new form.", "energies": "Final energies are single points by PySCF, in the def2-TZVPD basis with density fitting, in SMD's continuum of water at 25 °C, with SMD18's radii for Br and I and at least 2 Å for each metal. Elements past Kr have def2's scalar-relativistic core potentials, and there is no other relativity, no spin–orbit coupling and no counterpoise correction. The second continuum is C-PCM, with 1.2 times the van der Waals radii (1.32 Å for H, and at least 2.4 Å for metals) and no surface tensions. The values in a vacuum are on the same structures. There most ions with two or more negative charges don't bind their last electrons, which only the basis holds in. CCSD(T) is a composite estimate of its basis limit in a vacuum, with ωB97M-V's solvation energy added: Hartree–Fock in quadruple zeta, MP2's correlation extrapolated from triple and quadruple zeta (both by PySCF), and Psi4's DLPNO-CCSD(T) less its local MP2 in triple zeta, with its normal cut-offs, but for a tight one on pairs and looser ones on triples. The bases are jun-cc-pV(n+d)Z for H, B to F and Al to Cl, cc-pwCVnZ for the d block, and aug-cc-pwCVnZ less its highest diffuse shell for the heavier p block, with core potentials from Cu on. The d block's outer cores and the heavier p block's d shells are correlated, and other cores are frozen. On 14 small reactions of ours, the local approximation was 0.014 eV (0.6% of their mean size) from canonical CCSD(T) on average, and at most 0.04 eV (3%), and bound every complex a little too weakly. The local approximation can err more for a metal's oxo ions than for other species. On seven such reactions it was within 0.04 eV of canonical CCSD(T) for four, and off by 1.0, 2.2 and 2.3 powers of ten for the rest, the last being for HMnO₄'s pKa with no outer waters, which it puts at −2.0 against the canonical −4.3 (about 50% off). ", "water": "With outer waters, a water molecule's chemical potential is the step from (H₂O)₁₂ to (H₂O)₁₃, by the means of about 16 searches of each. Without them, it's that of one molecule in the continuum, at 55.34 mol/L.", "properties": "Charges, spins and Wiberg's bond orders are of ωB97M-V's orbitals in SMD, in intrinsic atomic orbitals that are built on the free atoms' Hartree–Fock orbitals. The frontier levels are that calculation's too, where the lowest empty one is often a diffuse state, and the dipole is about the centre of mass.", "tests": "Of 464 species that were searched again with twice the starts, 13 came out over 14 kJ/mol lower with outer waters, which is 2.5 powers of ten in a constant, and 13 as much higher. The largest fall was 25 kJ/mol. Of 925 searches of outer waters on ions that had several, 1 ended over 25 kJ/mol above their middle one, or the lower of two. Such a stray is left out, but wouldn't be noticed in a complex with a ligand, which nearly always has only one. In 189 reactions with no outer waters, ωB97M-V/def2-QZVPPD was 2.9 kJ/mol from the main method on average (4.2% of their free energies' mean size). In 189 reactions with no outer waters, ωB97M-V by Psi4 was 0.9 kJ/mol from the main method on average (1.3% of their free energies' mean size).", "runs": "The runs below include those on rival forms, whose warnings needn't apply to the forms that are used."}, "doubts": ["Some of these results are doubtful; see the notes after them."], "results": [{"model": "with 12 outer waters", "equation": "[ReO₃(OH)(H₂O)] + C₆H₆O₂ ⇌ [ReO₃(C₆H₅O₂)(H₂O)] + H₂O", "known_error": "We found too few measured constants of this sort to check it. As a rough guide, this is the check of our binding constants. Against 553 binding constants that were measured, or follow from measured constants, ωB97M-V's values with 12 outer waters were 2.5 powers of ten off on average (50% of their mean size), with a mean error of +1.8.", "scatter": "Independent searches of one solute's outer waters scatter by about 6 kJ/mol, which here is a standard deviation of about 1.4 in the value.", "log₁₀ K of exchange": {"ωB97M-V": 2.0, "PBE0-D3(BJ)": 1.4, "r²SCAN-D4": 2.5, "CCSD(T)": 3.2}, "agreement": "The 4 methods agree in sign, and span 1.8, or 90% of ωB97M-V's value. They share the structures and the model of the water, whose errors aren't in that spread."}, {"model": "with no outer waters", "equation": "[ReO₃(OH)(H₂O)] + C₆H₆O₂ ⇌ [ReO₃(C₆H₅O₂)(H₂O)] + H₂O", "known_error": "We found too few measured constants of this sort to check it. As a rough guide, this is the check of our binding constants. Against 553 binding constants that were measured, or follow from measured constants, ωB97M-V's values with no outer waters were 9.3 powers of ten off on average (185% of their mean size), with a mean error of +9.3.", "log₁₀ K of exchange": {"ωB97M-V": -2.4, "PBE0-D3(BJ)": -2.1, "r²SCAN-D4": -1.1, "LC-ωPBE-D3(BJ)": -1.8, "CCSD(T)": -1.2}, "agreement": "The 5 methods agree in sign, and span 1.3, or 54% of ωB97M-V's value. They share the structures and the model of the water, whose errors aren't in that spread.", "in_another_continuum": {"ωB97M-V in C-PCM": -1.7}}], "free_energy's_parts_kJ_per_mol": {"ωB97M-V energy in a vacuum": 18.0, "ωB97M-V SMD solvation": -25.2, "B3LYP-D4 nuclear motion, with spin and symmetry": 21.1, "total with no outer waters": 13.9, "ωB97M-V change to the model with outer waters": -25.3, "total with 12 outer waters": -11.4}, "species": [{"species": "[ReO₃(OH)(H₂O)]", "spin": "singlet", "coordination_number": 5, "shape": "distorted trigonal bipyramidal", "opposite_each_other": ["H₂O and O"], "bonds_to_the_centre": [{"donor": "O", "B3LYP-D4_lengths_Å": [1.709, 1.717, 1.718], "ωB97M-V_bond_orders": [1.6, 1.51, 1.51]}, {"donor": "OH", "B3LYP-D4_lengths_Å": [1.892], "ωB97M-V_bond_orders": [0.75]}, {"donor": "H₂O", "B3LYP-D4_lengths_Å": [2.414], "ωB97M-V_bond_orders": [0.16]}], "ωB97M-V_charges_e": {"Re": 2.25, "O, on average": -0.67, "OH": -0.37, "H₂O": 0.12}, "most_positive_proton": {"on": "O", "ωB97M-V_charge_e": 0.437, "B3LYP-D4_bond_length_Å": 0.975}, "ωB97M-V_levels_eV": {"highest filled": -11.343, "lowest empty": -0.526}, "ωB97M-V_dipole_D": 5.49, "ωB97M-V_SMD_solvation_energy_kJ_per_mol": -92.4, "CCSD_T1_diagnostic": 0.0234, "B3LYP-D4_zero_point_energy_kJ_per_mol": 125.7, "symmetry_number": 1, "searched": {"relaxations by the learned potential": 264, "constitutions ranked by DFT": 8, "forms that DFT began to relax": 6}, "other_forms": [{"form": "[ReO₃(OH)]", "spin": "singlet", "shape": "tetrahedral", "donors": {"O": 3, "OH": 1}, "free_energy_above_it_with_no_outer_waters_kJ_per_mol": {"ωB97M-V": -11.8, "PBE0-D3(BJ)": -14.0, "r²SCAN-D4": -6.9, "LC-ωPBE-D3(BJ)": -14.7}}], "its_clusters_with_outer_waters": [{"hydrogen_bonds_given_to_the_outer_waters": 3, "hydrogen_bonds_taken_from_them": 2, "ωB97M-V_charge_on_them_e": 0.22, "B3LYP-D4_bonds_to_the_centre_Å": {"O": [1.72, 1.72, 1.723], "OH": [1.855], "H₂O": [2.38]}, "ωB97M-V_chemical_potential_less_that_with_no_outer_waters_kJ_per_mol": 5.4}, {"hydrogen_bonds_given_to_the_outer_waters": 3, "hydrogen_bonds_taken_from_them": 4, "ωB97M-V_charge_on_them_e": 0.15, "B3LYP-D4_bonds_to_the_centre_Å": {"O": [1.713, 1.728, 1.729], "OH": [1.846], "H₂O": [2.384]}, "ωB97M-V_chemical_potential_less_that_with_no_outer_waters_kJ_per_mol": 5.3}]}, {"species": "C₆H₆O₂", "spin": "singlet", "the_ligands'_movable_protons_are_on": {"phenolic O": 2}, "most_positive_proton": {"on": "O", "ωB97M-V_charge_e": 0.426, "B3LYP-D4_bond_length_Å": 0.97}, "ωB97M-V_most_negative_donor's_charge_e": -0.57, "ωB97M-V_levels_eV": {"highest filled": -8.312, "lowest empty": 1.026}, "ωB97M-V_dipole_D": 3.54, "ωB97M-V_SMD_solvation_energy_kJ_per_mol": -33.1, "CCSD_T1_diagnostic": 0.0114, "B3LYP-D4_zero_point_energy_kJ_per_mol": 284.4, "symmetry_number": 1, "searched": {"relaxations by the learned potential": 132, "constitutions ranked by DFT": 1, "forms that DFT began to relax": 2}, "its_clusters_with_outer_waters": [{"hydrogen_bonds_given_to_the_outer_waters": 2, "hydrogen_bonds_taken_from_them": 3, "ωB97M-V_charge_on_them_e": 0.05, "ωB97M-V_chemical_potential_less_that_with_no_outer_waters_kJ_per_mol": 5.6}, {"hydrogen_bonds_given_to_the_outer_waters": 2, "hydrogen_bonds_taken_from_them": 3, "ωB97M-V_charge_on_them_e": 0.03, "ωB97M-V_chemical_potential_less_that_with_no_outer_waters_kJ_per_mol": 10.7}, {"hydrogen_bonds_given_to_the_outer_waters": 2, "hydrogen_bonds_taken_from_them": 3, "ωB97M-V_charge_on_them_e": 0.04, "ωB97M-V_chemical_potential_less_that_with_no_outer_waters_kJ_per_mol": 4.7}]}, {"species": "[ReO₃(C₆H₅O₂)(H₂O)]", "spin": "singlet", "coordination_number": 6, "shape": "distorted octahedral", "opposite_each_other": ["H₂O and O", "O and phenolic OH of C₆H₅O₂"], "bonds_to_the_centre": [{"donor": "phenolic O of C₆H₅O₂", "B3LYP-D4_lengths_Å": [1.973], "ωB97M-V_bond_orders": [0.58]}, {"donor": "phenolic OH of C₆H₅O₂", "B3LYP-D4_lengths_Å": [2.343], "ωB97M-V_bond_orders": [0.18]}, {"donor": "O", "B3LYP-D4_lengths_Å": [1.713, 1.719, 1.726], "ωB97M-V_bond_orders": [1.57, 1.55, 1.48]}, {"donor": "H₂O", "B3LYP-D4_lengths_Å": [2.352], "ωB97M-V_bond_orders": [0.19]}], "ωB97M-V_charges_e": {"Re": 2.19, "C₆H₅O₂": -0.35, "O, on average": -0.66, "H₂O": 0.14}, "the_ligands'_movable_protons_are_on": {"phenolic O, bound to the centre": 1}, "most_positive_proton": {"on": "O", "ωB97M-V_charge_e": 0.451, "B3LYP-D4_bond_length_Å": 0.973}, "ωB97M-V_levels_eV": {"highest filled": -8.576, "lowest empty": -0.497}, "ωB97M-V_dipole_D": 12.02, "ωB97M-V_SMD_solvation_energy_kJ_per_mol": -119.8, "CCSD_T1_diagnostic": 0.0198, "B3LYP-D4_zero_point_energy_kJ_per_mol": 350.9, "symmetry_number": 0.5, "searched": {"relaxations by the learned potential": 176, "constitutions ranked by DFT": 14, "forms that DFT began to relax": 9}, "other_forms": [{"form": "[ReO₃(C₆H₅O₂)]", "spin": "singlet", "shape": "trigonal bipyramidal", "donors": {"phenolic O of C₆H₅O₂": 1, "phenolic OH of C₆H₅O₂": 1, "O": 3}, "the_ligands'_movable_protons_are_on": {"phenolic O, bound to the centre": 1}, "free_energy_above_it_with_no_outer_waters_kJ_per_mol": {"ωB97M-V": -7.3, "PBE0-D3(BJ)": -8.4, "r²SCAN-D4": 1.1, "LC-ωPBE-D3(BJ)": -8.2}}, {"form": "[ReO₂(C₆H₄O₂)(OH)(H₂O)]", "spin": "singlet", "shape": "octahedral", "donors": {"phenolic O of C₆H₄O₂": 2, "O": 2, "OH": 1, "H₂O": 1}, "free_energy_above_it_with_no_outer_waters_kJ_per_mol": {"ωB97M-V": 5.6, "PBE0-D3(BJ)": 2.2, "r²SCAN-D4": -4.5, "LC-ωPBE-D3(BJ)": 8.5}}], "B3LYP-D4_harmonic_wavenumbers_cm⁻¹": "52 93 119 145 160 183 198 220 232 248 272 282 349 360 366 375 456 474 502 544 568 594 642 667 750 767 820 880 881 907 921 966 990 1010 1038 1109 1148 1174 1236 1291 1301 1383 1492 1521 1584 1645 1662 3189 3198 3206 3211 3736 3737 3813", "B3LYP-D4_atoms_Å": "Re 0.000 0.000 0.000; O -0.966 -1.063 1.352; C -1.846 -0.591 2.262; C -2.433 -1.380 3.252; C -3.326 -0.781 4.149; C -3.620 0.586 4.065; C -3.030 1.383 3.073; C -2.153 0.775 2.187; O -1.493 1.394 1.149; H -2.188 -2.442 3.311; H -3.793 -1.391 4.925; H -4.314 1.040 4.775; H -3.245 2.450 2.990; O -1.155 -0.187 -1.260; O 0.704 1.534 -0.360; O 1.202 -1.162 -0.370; O 1.239 0.393 1.961; H -1.391 2.357 1.238; H 1.127 1.291 2.317; H 1.069 -0.209 2.705", "forms_compared_with_outer_waters": {"about": "Each is from its own search, and as DFT left it. Their free energies are by ωB97M-V and the learned potential's vibrations, and are unsure by about 10 kJ/mol. ", "forms": [{"form": "[ReO₃(C₆H₅O₂)(H₂O)]", "spin": "singlet", "shape": "octahedral", "donors": {"phenolic O of C₆H₅O₂": 1, "phenolic OH of C₆H₅O₂": 1, "O": 3, "H₂O": 1}, "the_ligands'_movable_protons_are_on": {"phenolic O, bound to the centre": 1}, "free_energy_kJ_per_mol": 0}, {"form": "[ReO₃(C₆H₅O₂)]", "spin": "singlet", "shape": "trigonal bipyramidal", "donors": {"phenolic O of C₆H₅O₂": 1, "phenolic OH of C₆H₅O₂": 1, "O": 3}, "the_ligands'_movable_protons_are_on": {"phenolic O, bound to the centre": 1}, "free_energy_kJ_per_mol": 29}]}, "its_clusters_with_outer_waters": [{"hydrogen_bonds_given_to_the_outer_waters": 3, "hydrogen_bonds_taken_from_them": 2, "ωB97M-V_charge_on_them_e": 0.27, "B3LYP-D4_bonds_to_the_centre_Å": {"phenolic O of C₆H₅O₂": [1.994], "phenolic OH of C₆H₅O₂": [2.247], "O": [1.715, 1.724, 1.743], "H₂O": [2.251]}, "ωB97M-V_chemical_potential_less_that_with_no_outer_waters_kJ_per_mol": -22.0}], "the_first_cluster's_B3LYP-D4_atoms_Å": "Re 0.000 0.000 0.000; O -0.966 -0.713 1.592; C -1.326 0.049 2.643; C -1.865 -0.457 3.826; C -2.181 0.436 4.859; C -1.958 1.810 4.710; C -1.418 2.323 3.521; C -1.110 1.430 2.502; O -0.560 1.749 1.295; H -2.026 -1.531 3.930; H -2.605 0.050 5.789; H -2.207 2.495 5.524; H -1.236 3.391 3.392; O -1.424 0.227 -0.944; O 1.081 1.170 -0.708; O 0.583 -1.529 -0.516; O 1.640 -0.058 1.541; H -0.205 2.734 1.175; H 1.797 0.802 2.012; H 1.509 -0.735 2.265; O 3.748 -2.580 4.668; H 4.011 -1.644 4.879; H 4.449 -2.936 4.101; O 2.073 2.125 3.087; H 1.502 2.883 2.893; H 1.713 1.682 3.898; O -0.218 -3.797 4.312; H 0.483 -4.054 4.960; H -0.969 -3.505 4.850; O 2.601 0.301 -2.983; H 2.070 0.579 -2.211; H 3.516 0.354 -2.671; O 4.187 0.050 5.168; H 3.263 0.326 5.322; H 4.427 0.474 4.314; O 2.856 4.421 0.645; H 3.241 3.539 0.403; H 3.287 4.664 1.479; O 3.764 1.940 -0.039; H 2.885 1.534 -0.180; H 4.088 1.581 0.812; O 1.378 -1.700 3.580; H 0.700 -2.400 3.746; H 2.233 -2.090 3.877; O 1.977 -4.357 5.890; H 1.891 -4.153 6.834; H 2.641 -3.717 5.548; O 0.223 4.091 0.961; H 1.213 4.212 0.877; H -0.054 4.651 1.703; O 1.329 0.539 5.137; H 0.462 0.726 5.531; H 1.212 -0.295 4.615; O 4.629 1.390 2.682; H 5.303 2.073 2.820; H 3.765 1.834 2.857"}], "notes_on_the_results": {"doubts": ["[ReO₃(C₆H₅O₂)(H₂O)]: Other clusters with outer waters were dropped as DFT relaxed them (in 1 attempt, a hydroxide or hydronium ion split off), so any that lasted may be untypical."]}, "run_times": ["a search by a learned potential (OrbMol-v2, with a cheap continuum), with single points by B3LYP-D4 in C-PCM water in PySCF, 3 runs (3 to 14 atoms): 18 to 140 s each on 8 vCPUs (AMD EPYC).", "relaxation of the likeliest forms by B3LYP-D4 in C-PCM water, in PySCF, 3 runs (3 to 14 atoms): 17 to 202 s each on 4 vCPUs (AMD EPYC).", "a search by a learned potential (OrbMol-v2, with a cheap continuum), with single points and forces by B3LYP-D4 in C-PCM water in PySCF, 2 runs (12 to 23 atoms): 92 to 724 s each on 8 vCPUs (AMD EPYC, Intel Xeon).", "vibrations by B3LYP-D4 in C-PCM water, in PySCF, 4 runs (3 to 14 atoms): 5 to 352 s each on 4 vCPUs (AMD EPYC, Intel Xeon).", "def2-TZVPD single points in PySCF, in four functionals in SMD water, and in ωB97M-V also in C-PCM and a vacuum, 10 runs (3 to 20 atoms): 11 to 1,481 s each on 4 vCPUs (AMD EPYC, Intel Xeon).", "a search of outer waters by a learned potential (OrbMol-v2, with a cheap continuum), 9 runs (42 to 56 atoms): 361 to 1,769 s each on 32 vCPUs (AMD EPYC, Intel Xeon).", "relaxation with outer waters by B3LYP-D4 in C-PCM water, in PySCF, 15 runs (42 to 56 atoms): 461 to 2,935 s each on 16 vCPUs (AMD EPYC, Intel Xeon).", "a search of outer waters by a learned potential (OrbMol-v2, with a cheap continuum), with a closed-shell stand-in for the centre, 6 runs (42 to 56 atoms): 410 to 1,433 s each on 32 vCPUs (AMD EPYC, Intel Xeon).", "def2-TZVPD single points in PySCF, in three functionals in SMD water, 5 runs (45 to 50 atoms): 753 to 996 s each on 16 vCPUs (AMD EPYC, Intel Xeon).", "vibrations with outer waters by B3LYP-D4 in C-PCM water, in PySCF, 11 runs (45 to 56 atoms): 1,084 to 2,561 s each on 32 vCPUs (AMD EPYC, Intel Xeon).", "relaxation of the likeliest forms by B3LYP-D4 in C-PCM water, in PySCF (23 atoms): 719 s on 8 vCPUs (AMD EPYC).", "def2-TZVPD single points in PySCF, in four functionals in SMD water, and in ωB97M-V also in C-PCM and a vacuum (23 atoms): 624 s on 8 vCPUs (AMD EPYC).", "vibrations by B3LYP-D4 in C-PCM water, in PySCF, 3 runs (17 to 20 atoms): 333 to 615 s each on 16 vCPUs (AMD EPYC, Intel Xeon).", "def2-TZVPD single points in PySCF, in three functionals in SMD water, 2 runs (53 to 56 atoms): 1,143 to 1,572 s each on 32 vCPUs (AMD EPYC, Intel Xeon)."]}